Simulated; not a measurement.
{"subject": "A step of wet etching: the Si–Ge bond of Si(GeH₃)₂(OH)–GeH₃, attacked in water by HF with H₃O⁺, with 3 further water molecules", "context": "The cluster is a free molecule that stands for one site of SiGe, with no lattice to hold it. The etchant is met in acidified HF. Clusters and etchants are crossed systematically, so this needn't be a workable etch, and one step's rate isn't a film's etch rate.", "cluster_smiles": "O[Si:1]([GeH3])([GeH3])[GeH3:2]", "etchant_smiles": "[FH:3].[OH3+]", "numbered_atoms": "1 is the centre, 2 leaves it, and 3 or an atom like it attacks. Protons on N, O, S and halogens are free to move, so the names are of the starting forms.", "total_charge": 1, "method": {"search": "A learned potential (OrbMol-v2), with a correction for the solvent that we fitted to DFT, searched at random for the complexes, intermediates and saddles, with protons passing directly or by way of the other molecules. It kept only paths on which the named etchant breaks the named bond, though a water may bind the centre too, and which leave the cluster's other bonds whole. So an attack by another of the molecules, on another bond or on a capping group may be faster. Most of that search ran on a quicker network that we taught to copy the potential, which then refined the lowest. All structures are closed shells, so no path by way of radicals, or of the solid's own electrons and holes, was searched.", "structures_and_vibrations": "B3LYP-D4 in PySCF, in a C-PCM continuum of water with SMD's radii (but at least 2 Å for metals), then converged the lowest candidates, followed each saddle downhill to both its ends by relaxations in short steps, and gave the vibrations, by differences of its forces. Its basis is def2-SVP on H to F, and def2-TZVP on heavier atoms without the main groups' f functions, with diffuse functions on N, chalcogens and halogens. Every structure, vibration and energy here is from DFT or beyond. ", "energies": "Final energies are single points by PySCF, in the def2-TZVPD basis with density fitting, in SMD's continuum of water at 25 °C, with SMD18's radii for Br and I and at least 2 Å for each metal. Elements past Kr have def2's scalar-relativistic core potentials, and there is no other relativity, no spin–orbit coupling and no counterpoise correction. The second continuum is C-PCM, with 1.2 times the van der Waals radii (1.32 Å for H, and at least 2.4 Å for metals) and no surface tensions. The values in a vacuum are on the same structures. There most ions with two or more negative charges don't bind their last electrons, which only the basis holds in. CCSD(T) is a composite estimate of its basis limit in a vacuum, with ωB97M-V's solvation energy added: Hartree–Fock in quadruple zeta, MP2's correlation extrapolated from triple and quadruple zeta (both by PySCF), and Psi4's DLPNO-CCSD(T) less its local MP2 in triple zeta, with its normal cut-offs, but for a tight one on pairs and looser ones on triples. The bases are jun-cc-pV(n+d)Z for H, B to F and Al to Cl, cc-pwCVnZ for the d block, and aug-cc-pwCVnZ less its highest diffuse shell for the heavier p block, with core potentials from Cu on. The d block's outer cores and the heavier p block's d shells are correlated, and other cores are frozen. On 14 small reactions of ours, the local approximation was 0.014 eV (0.6% of their mean size) from canonical CCSD(T) on average, and at most 0.04 eV (3%), and bound every complex a little too weakly.", "charges_and_bond_orders": "Charges, Wiberg's bond orders (both in intrinsic atomic orbitals) and frontier levels are ωB97M-V's in SMD. Atoms are numbered by their lines in that point's own structure, and angles are in degrees.", "free_energies": "A free energy adds to each method's energy the zero-point and thermal terms of a rigid rotor and harmonic oscillator, with Grimme's free-rotor entropy for soft modes, at 1 mol/L. Each state is the lowest arrangement that was found for it, with no symmetry number or entropy of conformers, so values are for one bond. Changes of conformer and of hydrogen bonds, the moves of protons away from an intermediate's centre or within the reactants' and products' complexes, and a metal's uptake of water are all taken to be fast.", "barriers_and_rates": "The barrier is the largest rise in free energy along the path, from the separate reactants, their complex, or any intermediate that is reached before that rise's top. B3LYP-D4, with estimated thermal terms, judges which minima off the path are so reached. But where such a minimum seemed deep enough to raise the barrier, and its way in lay within about 30 kJ/mol of that top, ωB97M-V at 25 °C settles it for all methods. Every method's barrier is along the path that is lowest by ωB97M-V, which needn't be its own lowest. Rates are Eyring's, with no tunnelling or recrossing. The continuum is that of pure water at 25 °C at every temperature, which is a rough stand-in for a hot or concentrated bath, and its own entropy is counted in the energy. Bringing molecules together costs a gas's entropy here, so a barrier from the separate reactants probably grows too fast with temperature, by roughly 15 kJ/mol in 100 K, and these rates give no reliable activation energy."}, "known_errors": "These calculations missed their check against measurements, in every method. On 31 measured rates of molecules in water, ωB97M-V's barriers are 13 kJ/mol (17%) off on average, which is over a hundredfold in rate. It orders 49 of 53 clearly different pairs of molecules' rates rightly, but its differences are about as far off as the measured ones are large. Against 19 etch rates of Si, Ge and their compounds, each taken as one site's barrier, it's 27 kJ/mol (30%) off, and orders only 16 of 21 clear pairs rightly, so it doesn't predict selectivities. Its 22 activation energies are 30 kJ/mol (51%) too low on average. No molecule tested an oxidation, fluoride's attack on Si, or any bond of Si or Ge but Si–O, and nothing tested HfO₂, ZrO₂, a low-k film or any III–V compound but AlN. For bonds of Ge, ωB97M-V rightly makes SiGe slower than Si in TMAH, but with a barrier 40 kJ/mol (46%) too high. That of Ge in H₂O₂ is 57 (83%) too high, which wrongly makes it slower than Si there, though it really etches far faster. In our own tests, three new searches in place of the one, with an earlier and less thorough way of following them up, moved 102 barriers by 4 kJ/mol (6%) on average, 13 of them by over 10, and by at most 26. Converging and vibrating the structures again in a triple-zeta basis on every atom moved 21 smaller cases' barriers by 1.2 kJ/mol (1.4%) on average, and by at most 4. The forces leave out the grid's response. Adding it, on a finer grid, moved 34 structures' free energies by 0.3 kJ/mol on average (0.4% of a typical barrier), and by at most 3.", "separate_reactants": {"about": "The zero of every level is the cluster alone at 1 mol/L, and the etchant together with its waters at 1 mol/L, each in the continuum. That leaves out the coming together of HF and H₃O⁺ from a dilute bath, whose free energy is +21 kJ/mol by ωB97M-V at 1 mol/L, from three waters round each.", "cluster": {"centre": "Si2", "centre's_charge": 0.64, "centre's_neighbours": [{"atoms": "Si2–Ge5", "group": "GeH₃, which leaves", "length_ang": 2.399, "bond_order": 0.94, "charge": 0.19}, {"atoms": "Si2–O1", "group": "OH", "length_ang": 1.68, "bond_order": 0.74, "charge": -0.9, "hydrogen_bonds_accepted": 0, "angle_from_the_leaving_atom": 111}, {"atoms": "Si2–Ge3", "group": "GeH₃", "length_ang": 2.399, "bond_order": 0.94, "charge": 0.19, "angle_from_the_leaving_atom": 109}, {"atoms": "Si2–Ge4", "group": "GeH₃", "length_ang": 2.391, "bond_order": 0.97, "charge": 0.22, "angle_from_the_leaving_atom": 110}], "highest_filled_eV": -9.041, "lowest_empty_eV": 0.87}, "etchant_with_its_waters": {"molecules": "HF + H₃O⁺ + 3 H₂O", "highest_filled_eV": -12.274, "imaginary_modes_counted_as_real_per_cm": ["30i"]}}, "mechanism": "associative: the centre takes a new group, and the bond breaks afterwards", "lowest_path_found": [{"point": "the reactants' complex", "molecules": "Ge₃SiH₁₀O + HF + H₃O⁺ + 3 H₂O", "free_energy_at_25_C_kJ_per_mol": {"ωB97M-V": 18.5, "PBE0-D3(BJ)": 13.4, "r²SCAN-D4": 19.7, "LC-ωPBE-D3(BJ)": 17.0, "ωB97M-V in C-PCM": 31.9}, "energy_without_thermal_terms_by_ωB97M-V_kJ_per_mol": -45.3, "centre": "Si2", "centre's_charge": 0.59, "centre's_neighbours": [{"atoms": "Si2–Ge5", "group": "GeH₃, which leaves", "length_ang": 2.4, "bond_order": 0.95, "charge": 0.2}, {"atoms": "Si2–O1", "group": "OH", "length_ang": 1.694, "bond_order": 0.71, "charge": -0.85, "hydrogen_bonds_accepted": 1, "angle_from_the_leaving_atom": 110}, {"atoms": "Si2–Ge3", "group": "GeH₃", "length_ang": 2.393, "bond_order": 0.97, "charge": 0.24, "angle_from_the_leaving_atom": 110}, {"atoms": "Si2–Ge4", "group": "GeH₃", "length_ang": 2.396, "bond_order": 0.96, "charge": 0.22, "angle_from_the_leaving_atom": 110}], "imaginary_modes_counted_as_real_per_cm": ["23i"]}, {"point": "saddle 1", "what": "Between the two ends of its descents, Si2–F6 forms and H21 moves from F6 to O8.", "unstable_mode_per_cm": "185i", "that_mode_mostly_changes": ["F6–H21", "Si2–F6", "O8–H21"], "free_energy_at_25_C_kJ_per_mol": {"ωB97M-V": 38.7, "PBE0-D3(BJ)": 46.8, "r²SCAN-D4": 49.7, "LC-ωPBE-D3(BJ)": 39.5, "ωB97M-V in C-PCM": 52.4}, "energy_without_thermal_terms_by_ωB97M-V_kJ_per_mol": -17.9, "centre": "Si2", "centre's_charge": 0.54, "centre's_neighbours": [{"atoms": "Si2–Ge5", "group": "GeH₃, which leaves", "length_ang": 2.389, "bond_order": 0.97, "charge": 0.27}, {"atoms": "Si2–O1", "group": "OH₂", "length_ang": 1.843, "bond_order": 0.5, "charge": -0.72, "hydrogen_bonds_accepted": 0, "angle_from_the_leaving_atom": 97}, {"atoms": "Si2–Ge3", "group": "GeH₃", "length_ang": 2.388, "bond_order": 0.97, "charge": 0.26, "angle_from_the_leaving_atom": 119}, {"atoms": "Si2–Ge4", "group": "GeH₃", "length_ang": 2.394, "bond_order": 0.97, "charge": 0.24, "angle_from_the_leaving_atom": 120}, {"atoms": "Si2–F6", "group": "F", "length_ang": 2.289, "bond_order": 0.16, "charge": -0.59, "hydrogen_bonds_accepted": 1, "angle_from_the_leaving_atom": 81}], "other_changing_bonds": [{"atoms": "F6–H21", "length_ang": 1.172, "bond_order": 0.38}, {"atoms": "O8–H21", "length_ang": 1.175, "bond_order": 0.45}]}, {"point": "intermediate 1", "what": "an adduct", "molecules": "Ge₃SiH₁₁OF + H₃O⁺ + 3 H₂O", "free_energy_at_25_C_kJ_per_mol": {"ωB97M-V": 30.2, "PBE0-D3(BJ)": 42.6, "r²SCAN-D4": 45.7, "LC-ωPBE-D3(BJ)": 35.0, "ωB97M-V in C-PCM": 56.9}, "energy_without_thermal_terms_by_ωB97M-V_kJ_per_mol": -35.6, "centre": "Si2", "centre's_charge": 0.61, "centre's_neighbours": [{"atoms": "Si2–Ge5", "group": "GeH₃, which leaves", "length_ang": 2.395, "bond_order": 0.96, "charge": 0.24}, {"atoms": "Si2–O1", "group": "OH₂", "length_ang": 2.152, "bond_order": 0.28, "charge": -0.74, "hydrogen_bonds_accepted": 0, "angle_from_the_leaving_atom": 86}, {"atoms": "Si2–Ge3", "group": "GeH₃", "length_ang": 2.397, "bond_order": 0.96, "charge": 0.23, "angle_from_the_leaving_atom": 119}, {"atoms": "Si2–Ge4", "group": "GeH₃", "length_ang": 2.396, "bond_order": 0.96, "charge": 0.23, "angle_from_the_leaving_atom": 119}, {"atoms": "Si2–F6", "group": "F", "length_ang": 1.795, "bond_order": 0.41, "charge": -0.6, "hydrogen_bonds_accepted": 1, "angle_from_the_leaving_atom": 94}]}, {"point": "saddle 2", "what": "Between the two ends of its descents, Si2–Ge5 breaks and H25 moves from O1 to O8.", "unstable_mode_per_cm": "53i", "that_mode_mostly_changes": ["Si2–Ge5"], "free_energy_at_25_C_kJ_per_mol": {"ωB97M-V": 102.5, "PBE0-D3(BJ)": 109.9, "r²SCAN-D4": 109.0, "LC-ωPBE-D3(BJ)": 127.2, "ωB97M-V in C-PCM": 127.7}, "energy_without_thermal_terms_by_ωB97M-V_kJ_per_mol": 28.3, "centre": "Si2", "centre's_charge": 1.1, "centre's_neighbours": [{"atoms": "Si2–Ge5", "group": "GeH₃, which leaves", "length_ang": 3.249, "bond_order": 0.21, "charge": -0.28}, {"atoms": "Si2–O1", "group": "OH", "length_ang": 1.684, "bond_order": 0.7, "charge": -0.83, "hydrogen_bonds_accepted": 1, "angle_from_the_leaving_atom": 83}, {"atoms": "Si2–Ge3", "group": "GeH₃", "length_ang": 2.384, "bond_order": 0.95, "charge": 0.2, "angle_from_the_leaving_atom": 77}, {"atoms": "Si2–Ge4", "group": "GeH₃", "length_ang": 2.39, "bond_order": 0.93, "charge": 0.19, "angle_from_the_leaving_atom": 78}, {"atoms": "Si2–F6", "group": "F", "length_ang": 1.672, "bond_order": 0.54, "charge": -0.62, "hydrogen_bonds_accepted": 0, "angle_from_the_leaving_atom": 178}], "other_changing_bonds": [{"atoms": "O1–H25", "length_ang": 1.443, "bond_order": 0.22}, {"atoms": "O8–H25", "length_ang": 1.056, "bond_order": 0.6}], "other_imaginary_modes_counted_as_real_per_cm": ["64i"]}, {"point": "intermediate 2", "what": "an intermediate with the bond broken and a new group on the centre", "molecules": "Ge₂SiH₇OF + GeH₃⁻ + 2 H₃O⁺ + 2 H₂O", "free_energy_at_25_C_kJ_per_mol": {"ωB97M-V": 86.1, "PBE0-D3(BJ)": 91.5, "r²SCAN-D4": 85.4, "LC-ωPBE-D3(BJ)": 107.9, "ωB97M-V in C-PCM": 105.4}, "energy_without_thermal_terms_by_ωB97M-V_kJ_per_mol": 26.8, "centre": "Si2", "centre's_charge": 1.12, "centre's_neighbours": [{"atoms": "Si2–Ge5", "group": "GeH₃, which leaves", "length_ang": 4.175, "bond_order": 0, "charge": -0.3}, {"atoms": "Si2–O1", "group": "OH", "length_ang": 1.655, "bond_order": 0.78, "charge": -0.84, "hydrogen_bonds_accepted": 1, "angle_from_the_leaving_atom": 43}, {"atoms": "Si2–Ge3", "group": "GeH₃", "length_ang": 2.393, "bond_order": 0.95, "charge": 0.21, "angle_from_the_leaving_atom": 151}, {"atoms": "Si2–Ge4", "group": "GeH₃", "length_ang": 2.397, "bond_order": 0.94, "charge": 0.2, "angle_from_the_leaving_atom": 80}, {"atoms": "Si2–F6", "group": "F", "length_ang": 1.663, "bond_order": 0.56, "charge": -0.57, "hydrogen_bonds_accepted": 1, "angle_from_the_leaving_atom": 88}]}, {"point": "saddle 3", "what": "Between the two ends of its descents, H11 moves from O9 to O1 and H25 moves from O1 to Ge5.", "unstable_mode_per_cm": "743i", "that_mode_mostly_changes": ["O1–H25", "Ge5–H25"], "free_energy_at_25_C_kJ_per_mol": {"ωB97M-V": 81.6, "PBE0-D3(BJ)": 83.6, "r²SCAN-D4": 74.1, "LC-ωPBE-D3(BJ)": 98.9, "ωB97M-V in C-PCM": 96.9}, "energy_without_thermal_terms_by_ωB97M-V_kJ_per_mol": 31.9, "note": "By ωB97M-V, with the thermal terms, it lies under a neighbouring minimum, and so is no barrier from that side.", "centre": "Si2", "centre's_charge": 1.12, "centre's_neighbours": [{"atoms": "Si2–Ge5", "group": "GeH₃, which leaves", "length_ang": 4.152, "bond_order": 0, "charge": -0.18}, {"atoms": "Si2–O1", "group": "OH", "length_ang": 1.644, "bond_order": 0.81, "charge": -0.86, "hydrogen_bonds_accepted": 1, "angle_from_the_leaving_atom": 40}, {"atoms": "Si2–Ge3", "group": "GeH₃", "length_ang": 2.394, "bond_order": 0.94, "charge": 0.2, "angle_from_the_leaving_atom": 149}, {"atoms": "Si2–Ge4", "group": "GeH₃", "length_ang": 2.397, "bond_order": 0.94, "charge": 0.2, "angle_from_the_leaving_atom": 79}, {"atoms": "Si2–F6", "group": "F", "length_ang": 1.667, "bond_order": 0.56, "charge": -0.57, "hydrogen_bonds_accepted": 1, "angle_from_the_leaving_atom": 92}], "other_changing_bonds": [{"atoms": "O1–H11", "length_ang": 1.351, "bond_order": 0.29}, {"atoms": "O1–H25", "length_ang": 1.156, "bond_order": 0.47}, {"atoms": "Ge5–H25", "length_ang": 1.936, "bond_order": 0.43}, {"atoms": "O9–H11", "length_ang": 1.096, "bond_order": 0.53}]}, {"point": "the products' complex", "molecules": "Ge₂SiH₇OF + GeH₄ + H₃O⁺ + 3 H₂O", "free_energy_at_25_C_kJ_per_mol": {"ωB97M-V": -75.7, "PBE0-D3(BJ)": -54.6, "r²SCAN-D4": -61.3, "LC-ωPBE-D3(BJ)": -65.7, "ωB97M-V in C-PCM": -61.3}, "energy_without_thermal_terms_by_ωB97M-V_kJ_per_mol": -138.2, "centre": "Si2", "centre's_charge": 1.17, "centre's_neighbours": [{"atoms": "Si2–Ge5", "group": "GeH₄, which leaves", "length_ang": 4.446, "bond_order": 0, "charge": 0.39}, {"atoms": "Si2–O1", "group": "OH", "length_ang": 1.653, "bond_order": 0.77, "charge": -0.87, "hydrogen_bonds_accepted": 1}, {"atoms": "Si2–Ge3", "group": "GeH₃", "length_ang": 2.395, "bond_order": 0.94, "charge": 0.19}, {"atoms": "Si2–Ge4", "group": "GeH₃", "length_ang": 2.401, "bond_order": 0.93, "charge": 0.18}, {"atoms": "Si2–F6", "group": "F", "length_ang": 1.642, "bond_order": 0.6, "charge": -0.59, "hydrogen_bonds_accepted": 0}], "imaginary_modes_counted_as_real_per_cm": ["76i"]}], "barrier": {"at_25_C_kJ_per_mol": {"ωB97M-V": 102.5, "PBE0-D3(BJ)": 109.9, "r²SCAN-D4": 109.0, "LC-ωPBE-D3(BJ)": 127.2, "ωB97M-V in C-PCM": 127.7}, "range_over_the_methods_kJ_per_mol": 25.2, "that_range_as_percent_of_ωB97M-V's_barrier": 25, "by_ωB97M-V_it_runs": "from the separate reactants to saddle 2", "its_parts_by_ωB97M-V_kJ_per_mol": {"energy_in_a_vacuum": 108.4, "the_continuum": -80.1, "zero_point_energy": 14.4, "thermal_enthalpy": -2.0, "minus_T_times_entropy": 61.8}, "the_same_rise_by_the_structures'_B3LYP-D4_kJ_per_mol": 115.2}, "rates": [{"celsius": 25, "barrier_by_ωB97M-V_kJ_per_mol": 102.5, "log10_of_the_rate_per_second_with_1_mol_per_L_of_etchant_with_its_parts_together": {"ωB97M-V": -5.2, "PBE0-D3(BJ)": -6.5, "r²SCAN-D4": -6.3, "LC-ωPBE-D3(BJ)": -9.5, "ωB97M-V in C-PCM": -9.6}}, {"celsius": 80, "barrier_by_ωB97M-V_kJ_per_mol": 114.0, "log10_of_the_rate_per_second_with_1_mol_per_L_of_etchant_with_its_parts_together": {"ωB97M-V": -4.0, "PBE0-D3(BJ)": -5.1, "r²SCAN-D4": -5.0, "LC-ωPBE-D3(BJ)": -7.7, "ωB97M-V in C-PCM": -7.7}}], "another_path": {"mechanism": "associative: the centre takes a new group, and the bond breaks afterwards", "points": ["the reactants' complex", {"point": "saddle 4", "what": "Between the two ends of its descents, Si2–F6 forms and H21 moves from F6 to O10.", "unstable_mode_per_cm": "129i", "that_mode_mostly_changes": ["Si2–F6", "F6–H21"], "free_energy_at_25_C_kJ_per_mol": {"ωB97M-V": 72.1, "PBE0-D3(BJ)": 77.2, "r²SCAN-D4": 73.7, "LC-ωPBE-D3(BJ)": 78.3, "ωB97M-V in C-PCM": 85.4}, "energy_without_thermal_terms_by_ωB97M-V_kJ_per_mol": 5.5, "centre": "Si2", "centre's_charge": 0.72, "centre's_neighbours": [{"atoms": "Si2–Ge5", "group": "GeH₃, which leaves", "length_ang": 2.396, "bond_order": 0.94, "charge": 0.21}, {"atoms": "Si2–O1", "group": "OH", "length_ang": 1.727, "bond_order": 0.65, "charge": -0.8, "hydrogen_bonds_accepted": 1, "angle_from_the_leaving_atom": 118}, {"atoms": "Si2–Ge3", "group": "GeH₃", "length_ang": 2.458, "bond_order": 0.86, "charge": 0.08, "angle_from_the_leaving_atom": 98}, {"atoms": "Si2–Ge4", "group": "GeH₃", "length_ang": 2.394, "bond_order": 0.94, "charge": 0.21, "angle_from_the_leaving_atom": 120}, {"atoms": "Si2–F6", "group": "F", "length_ang": 2.107, "bond_order": 0.2, "charge": -0.63, "hydrogen_bonds_accepted": 1, "angle_from_the_leaving_atom": 85}], "other_changing_bonds": [{"atoms": "F6–H21", "length_ang": 1.344, "bond_order": 0.25}, {"atoms": "O10–H21", "length_ang": 1.065, "bond_order": 0.58}]}, {"point": "intermediate 3", "what": "an adduct", "molecules": "Ge₃SiH₁₀OF⁻ + 2 H₃O⁺ + 2 H₂O", "free_energy_at_25_C_kJ_per_mol": {"ωB97M-V": 71.4, "PBE0-D3(BJ)": 77.2, "r²SCAN-D4": 73.0, "LC-ωPBE-D3(BJ)": 82.6, "ωB97M-V in C-PCM": 93.1}, "energy_without_thermal_terms_by_ωB97M-V_kJ_per_mol": -5.2, "centre": "Si2", "centre's_charge": 0.82, "centre's_neighbours": [{"atoms": "Si2–Ge5", "group": "GeH₃, which leaves", "length_ang": 2.505, "bond_order": 0.8, "charge": 0.02}, {"atoms": "Si2–O1", "group": "OH", "length_ang": 1.731, "bond_order": 0.64, "charge": -0.81, "hydrogen_bonds_accepted": 1, "angle_from_the_leaving_atom": 94}, {"atoms": "Si2–Ge3", "group": "GeH₃", "length_ang": 2.406, "bond_order": 0.92, "charge": 0.18, "angle_from_the_leaving_atom": 95}, {"atoms": "Si2–Ge4", "group": "GeH₃", "length_ang": 2.403, "bond_order": 0.93, "charge": 0.17, "angle_from_the_leaving_atom": 94}, {"atoms": "Si2–F6", "group": "F", "length_ang": 1.894, "bond_order": 0.3, "charge": -0.61, "hydrogen_bonds_accepted": 1, "angle_from_the_leaving_atom": 176}]}, {"point": "saddle 5", "what": "Between the two ends of its descents, Si2–Ge5 breaks, H11 moves from O1 to Ge5 and H29 moves from O10 to O1.", "unstable_mode_per_cm": "48i", "that_mode_mostly_changes": ["Si2–Ge5", "Ge5–H11"], "free_energy_at_25_C_kJ_per_mol": {"ωB97M-V": 102.7, "PBE0-D3(BJ)": 110.5, "r²SCAN-D4": 106.1, "LC-ωPBE-D3(BJ)": 124.9, "ωB97M-V in C-PCM": 124.8}, "energy_without_thermal_terms_by_ωB97M-V_kJ_per_mol": 39.0, "centre": "Si2", "centre's_charge": 1.1, "centre's_neighbours": [{"atoms": "Si2–Ge5", "group": "GeH₃, which leaves", "length_ang": 3.506, "bond_order": 0.12, "charge": -0.37}, {"atoms": "Si2–O1", "group": "OH", "length_ang": 1.705, "bond_order": 0.65, "charge": -0.82, "hydrogen_bonds_accepted": 2, "angle_from_the_leaving_atom": 68}, {"atoms": "Si2–Ge3", "group": "GeH₃", "length_ang": 2.396, "bond_order": 0.94, "charge": 0.21, "angle_from_the_leaving_atom": 81}, {"atoms": "Si2–Ge4", "group": "GeH₃", "length_ang": 2.395, "bond_order": 0.94, "charge": 0.2, "angle_from_the_leaving_atom": 80}, {"atoms": "Si2–F6", "group": "F", "length_ang": 1.654, "bond_order": 0.58, "charge": -0.58, "hydrogen_bonds_accepted": 1, "angle_from_the_leaving_atom": 166}], "other_changing_bonds": [{"atoms": "O1–H29", "length_ang": 1.564, "bond_order": 0.16}, {"atoms": "Ge5–H11", "length_ang": 2.386, "bond_order": 0.11}, {"atoms": "O10–H29", "length_ang": 1.023, "bond_order": 0.65}], "other_imaginary_modes_counted_as_real_per_cm": ["18i"]}, "the products' complex"], "barrier_at_25_C_kJ_per_mol": {"ωB97M-V": 102.7, "PBE0-D3(BJ)": 110.5, "r²SCAN-D4": 106.1, "LC-ωPBE-D3(BJ)": 124.9, "ωB97M-V in C-PCM": 124.8}}, "net_reaction": {"about": "That bond's reaction with the neutral reagent, between separate molecules in the continuum with no explicit water, each at 1 mol/L but for water, which is pure. Against eight measured equilibria, ωB97M-V's net reactions are 28 kJ/mol (109%) too favourable for the four in which HF replaces a borate's OH, and 6 (47%) off on average for the rest. Against the NBS tables (Wagman et al., J. Phys. Chem. Ref. Data 11, Suppl. 2, 1982), ωB97M-V in SMD hydrates a lone HF 14 kJ/mol (43%) too weakly, and a water 4 kJ/mol (16%) too strongly, which by itself makes the side with HF too high.", "smiles": "F + O[Si]([GeH3])([GeH3])[GeH3] >> O[Si](F)([GeH3])[GeH3] + [GeH4]", "free_energy_at_25_C_kJ_per_mol": {"ωB97M-V": -120.1, "PBE0-D3(BJ)": -99.8, "r²SCAN-D4": -116.3, "LC-ωPBE-D3(BJ)": -108.9, "CCSD(T)": -113.2, "ωB97M-V in C-PCM": -119.8}, "energy_without_thermal_terms_by_ωB97M-V_kJ_per_mol": -111.7}, "other_saddles_or_held_points": {"about": "These are the structures' own B3LYP-D4 energies, with no thermal terms, above the reactants' complex. None is on the paths above.", "list": [{"between": ["the reactants' complex", "an adduct"], "is_a_saddle": false, "energy_kJ_per_mol": 58.2, "changing_bonds_ang": ["Si–O 3.37"]}, {"between": ["intermediate 3", "intermediate 2"], "is_a_saddle": true, "energy_kJ_per_mol": 98.1, "changing_bonds_ang": ["Si–Ge 3.58"]}, {"between": ["the reactants' complex", "intermediate 2"], "is_a_saddle": true, "energy_kJ_per_mol": 98.4, "changing_bonds_ang": ["Si–Ge 3.67"]}]}, "starts_in_the_search": 8913, "series": ["Si–GeH₃, with OH or GeH₃ on the centre, in which what changes is the number of GeH₃ groups on the centre", "Si(OH)–GeH₃, with SiH₃ or GeH₃ on the centre, in which what changes is the number of GeH₃ groups on the centre", "M(OH) with three M′H₃ groups, one of which leaves, in which what changes is the elements M and M′", "Si(GeH₃)₂(OH)–GeH₃ with each etchant"], "structures_ang": {"the separate cluster": ["O -1.601 1.310 -0.637", "Si -0.357 0.302 -0.127", "Ge -1.096 -1.977 -0.010", "Ge 0.245 1.088 2.049", "Ge 1.526 0.444 -1.608", "H -1.980 1.153 -1.516", "H -2.286 -2.132 0.962", "H -1.546 -2.491 -1.396", "H 0.051 -2.884 0.485", "H -0.954 1.015 3.019", "H 0.738 2.549 1.998", "H 1.381 0.213 2.617", "H 2.654 -0.492 -1.122", "H 1.140 0.020 -3.042", "H 2.087 1.881 -1.673"], "the reactants' complex": ["O 0.390 1.075 0.375", "Si 0.621 -0.436 1.105", "Ge 2.979 -0.839 1.137", "Ge -0.273 -0.364 3.327", "Ge -0.486 -2.139 -0.173", "F -1.773 0.887 -2.932", "O -3.121 0.604 -1.001", "O 2.203 -0.547 -2.908", "O -2.030 2.092 0.979", "O 0.634 1.327 -2.163", "H -0.465 1.532 0.597", "H 3.266 -2.128 1.931", "H 3.731 0.332 1.803", "H 3.550 -1.024 -0.287", "H 0.479 0.661 4.202", "H -1.765 0.034 3.293", "H -0.155 -1.754 3.985", "H -2.022 -2.061 -0.011", "H -0.160 -2.008 -1.674", "H -0.036 -3.536 0.305", "H -0.290 1.144 -2.516", "H -2.377 0.749 -2.059", "H -3.068 -0.318 -0.695", "H -2.761 1.156 -0.256", "H 2.607 -0.927 -2.109", "H 2.950 -0.223 -3.439", "H -2.290 1.827 1.878", "H -2.176 3.051 0.934", "H 1.266 0.580 -2.487", "H 0.572 1.254 -1.142"], "saddle 1": ["O -1.846 0.577 -0.838", "Si -0.377 -0.489 -0.515", "Ge -1.345 -2.572 -1.168", "Ge -0.213 -0.073 1.836", "Ge 1.128 0.596 -2.020", "F 1.433 -1.866 -0.261", "O -1.463 3.118 -0.670", "O 3.388 -1.200 0.852", "O 3.340 1.337 1.468", "O -3.974 -0.154 0.414", "H -2.713 0.315 -0.362", "H -1.255 -3.587 -0.011", "H -0.595 -3.153 -2.383", "H -2.831 -2.397 -1.549", "H -1.624 -0.185 2.457", "H 0.725 -1.050 2.568", "H 0.286 1.368 2.093", "H 1.513 -0.371 -3.158", "H 2.416 1.021 -1.291", "H 0.485 1.853 -2.644", "H 2.399 -1.528 0.309", "H -1.164 3.369 0.219", "H -0.715 3.329 -1.254", "H -3.709 -0.333 1.332", "H 3.347 -0.219 1.104", "H 3.480 -1.700 1.681", "H 2.483 1.581 1.856", "H 3.381 1.838 0.636", "H -4.259 -1.015 0.065", "H -1.721 1.589 -0.764"], "intermediate 1": ["O -0.390 -1.886 0.453", "Si 0.168 0.149 0.878", "Ge -1.640 0.809 -0.551", "Ge 2.290 -0.470 -0.046", "Ge -0.287 -0.365 3.172", "F 0.659 1.837 1.234", "O -0.280 -2.444 -2.187", "O 1.437 3.364 -0.651", "O 1.187 2.048 -2.747", "O -2.826 -2.471 1.442", "H -0.378 -2.127 -0.513", "H -1.376 0.403 -2.020", "H -2.965 0.139 -0.124", "H -1.848 2.340 -0.525", "H 2.187 -0.733 -1.567", "H 2.834 -1.759 0.604", "H 3.328 0.654 0.159", "H -0.023 -1.849 3.498", "H 0.595 0.502 4.097", "H -1.762 -0.064 3.520", "H 2.380 3.579 -0.526", "H 0.631 -2.214 -2.435", "H -0.821 -1.755 -2.607", "H -3.373 -1.702 1.214", "H 1.337 2.787 -1.546", "H 1.148 2.792 0.129", "H 0.246 1.857 -2.905", "H 1.608 1.176 -2.657", "H -2.779 -2.456 2.411", "H -1.288 -2.140 0.798"], "saddle 2": ["O 0.748 0.890 -0.798", "Si 0.528 -0.478 -1.755", "Ge -1.048 -0.086 -3.501", "Ge 0.674 -2.580 -0.630", "Ge -2.326 -0.632 -0.208", "F 1.994 -0.450 -2.557", "O -0.728 0.924 2.649", "O -0.831 2.351 0.468", "O 1.526 -0.289 2.494", "O 2.952 0.985 0.785", "H 1.610 0.961 -0.314", "H -1.956 -1.319 -3.669", "H -0.330 0.170 -4.853", "H -1.926 1.143 -3.197", "H -0.430 -3.533 -1.129", "H 2.044 -3.267 -0.877", "H 0.516 -2.440 0.901", "H -2.986 0.839 -0.179", "H -2.327 -0.797 1.395", "H -3.701 -1.405 -0.433", "H 3.748 0.508 0.494", "H -0.980 1.264 3.525", "H -1.417 0.268 2.391", "H -0.789 1.936 1.393", "H -0.174 1.764 -0.114", "H -1.734 2.129 0.142", "H 1.326 -1.155 2.084", "H 0.631 0.211 2.586", "H 3.256 1.863 1.070", "H 2.129 0.225 1.838"], "intermediate 2": ["O 1.028 -0.367 0.169", "Si 0.089 -1.243 1.213", "Ge 0.243 -0.216 3.368", "Ge 0.491 -3.598 1.022", "Ge 1.227 -1.495 -2.797", "F -1.476 -1.017 0.698", "O -0.898 2.983 0.904", "O -1.092 1.388 -2.853", "O 1.433 2.100 0.228", "O -2.191 1.270 -0.617", "H 1.293 1.057 0.212", "H 1.706 -0.249 3.847", "H -0.638 -0.974 4.377", "H -0.230 1.249 3.285", "H 2.006 -3.864 1.081", "H -0.193 -4.327 2.195", "H -0.075 -4.134 -0.305", "H 0.204 -0.761 -3.792", "H 0.763 -2.965 -3.180", "H 2.466 -1.425 -3.789", "H 2.110 2.311 0.896", "H -1.067 2.842 1.853", "H -1.723 1.288 -1.570", "H -1.085 3.922 0.734", "H 1.165 -0.743 -0.804", "H -1.743 1.527 -3.561", "H -0.600 0.574 -3.106", "H 0.552 2.519 0.525", "H -1.739 1.955 -0.028", "H -2.030 0.391 -0.205"], "saddle 3": ["O 0.959 -0.367 0.112", "Si 0.063 -1.212 1.201", "Ge 0.293 -0.211 3.363", "Ge 0.430 -3.572 0.998", "Ge 1.289 -1.465 -2.758", "F -1.528 -0.977 0.760", "O -0.916 2.982 0.926", "O -1.104 1.377 -2.813", "O 1.388 2.042 0.116", "O -2.229 1.289 -0.580", "H 1.215 0.959 0.129", "H 1.770 -0.254 3.796", "H -0.557 -0.967 4.402", "H -0.171 1.258 3.313", "H 1.941 -3.866 1.054", "H -0.264 -4.303 2.164", "H -0.141 -4.095 -0.333", "H 0.317 -0.756 -3.801", "H 0.925 -2.958 -3.118", "H 2.625 -1.325 -3.587", "H 2.108 2.254 0.736", "H -1.050 2.826 1.878", "H -1.756 1.292 -1.523", "H -1.105 3.924 0.779", "H 1.122 -0.797 -0.948", "H -1.747 1.470 -3.536", "H -0.575 0.583 -3.038", "H 0.546 2.484 0.460", "H -1.770 1.975 0.008", "H -2.078 0.411 -0.158"], "the products' complex": ["O 1.180 0.888 -0.661", "Si 0.788 2.074 0.421", "Ge 1.330 1.276 2.613", "Ge -1.434 2.904 0.054", "Ge -2.243 -1.163 0.104", "F 1.808 3.323 0.115", "O 0.986 -2.481 1.901", "O -0.196 0.317 -2.858", "O 0.418 -2.337 -2.300", "O 1.874 -1.601 -0.346", "H 0.666 0.777 -1.512", "H 2.668 0.511 2.583", "H 0.226 0.328 3.118", "H 1.449 2.462 3.590", "H -2.448 2.078 0.866", "H -1.520 4.376 0.504", "H -1.801 2.815 -1.440", "H -1.012 -0.603 0.827", "H -1.979 -2.624 -0.307", "H -3.459 -1.109 1.045", "H 0.365 -1.818 2.249", "H 1.687 -2.542 2.570", "H -0.383 -2.792 -1.993", "H -2.532 -0.323 -1.151", "H 0.088 0.714 -3.698", "H -1.133 0.554 -2.762", "H 0.112 -1.449 -2.600", "H 1.684 -0.609 -0.373", "H 1.288 -1.989 -1.109", "H 1.526 -1.956 0.551"], "saddle 4": ["O -0.454 -0.461 0.846", "Si -0.747 -0.899 -0.799", "Ge -1.754 -3.099 -0.364", "Ge -2.599 0.208 -1.837", "Ge 1.120 -1.630 -2.112", "F 0.074 1.027 -1.040", "O -1.148 1.723 1.820", "O 3.118 -0.484 1.094", "O 1.003 3.146 2.119", "O 2.065 1.680 0.146", "H -0.637 -1.154 1.500", "H -3.014 -3.050 0.547", "H -0.820 -4.152 0.299", "H -2.233 -3.753 -1.688", "H -3.094 1.335 -0.898", "H -3.800 -0.733 -2.097", "H -2.222 0.861 -3.185", "H 2.205 -2.232 -1.182", "H 1.800 -0.536 -2.963", "H 0.683 -2.770 -3.061", "H 1.189 1.391 -0.384", "H -1.750 2.163 1.190", "H -0.336 2.324 1.952", "H -0.837 0.806 1.388", "H 2.986 -1.189 0.438", "H 2.642 -0.790 1.884", "H 0.916 4.096 1.933", "H 1.398 3.084 3.006", "H 2.479 0.834 0.540", "H 1.767 2.254 0.906"], "intermediate 3": ["O 0.976 -0.992 0.713", "Si -0.506 -1.430 -0.066", "Ge -0.498 -2.980 -1.906", "Ge -2.450 -0.074 0.328", "Ge -1.108 -3.130 1.672", "F 0.073 -0.171 -1.356", "O 0.185 2.297 -1.438", "O 2.808 2.343 -1.195", "O 1.918 1.309 1.088", "O -0.213 2.883 1.096", "H 1.174 -1.493 1.519", "H -1.236 -2.442 -3.156", "H -1.129 -4.349 -1.558", "H 0.962 -3.258 -2.344", "H -2.762 0.969 -0.773", "H -3.711 -0.952 0.506", "H -2.285 0.717 1.653", "H -2.452 -3.838 1.327", "H -0.095 -4.307 1.837", "H -1.313 -2.615 3.132", "H -0.087 2.618 -0.522", "H 3.307 3.176 -1.141", "H 0.079 1.273 -1.416", "H -1.016 2.518 1.508", "H 2.372 1.645 0.257", "H 3.299 1.778 -1.815", "H 1.129 1.915 1.227", "H 1.535 0.354 0.891", "H -0.139 3.800 1.410", "H 1.182 2.440 -1.480"], "saddle 5": ["O 0.502 -0.260 0.484", "Si -0.827 -0.687 -0.496", "Ge -0.643 -2.895 -1.405", "Ge -2.883 0.063 0.479", "Ge -0.799 -2.511 2.497", "F -0.526 0.350 -1.750", "O 1.860 1.807 -2.206", "O 1.136 3.668 -0.331", "O 0.397 2.208 1.487", "O 2.832 0.201 -0.510", "H 0.438 -0.880 1.272", "H 0.698 -3.527 -0.989", "H -0.702 -2.823 -2.947", "H -1.802 -3.770 -0.904", "H -2.562 1.088 1.586", "H -3.757 0.749 -0.593", "H -3.664 -1.115 1.083", "H -1.817 -3.677 2.137", "H 0.215 -3.421 3.327", "H -1.609 -1.962 3.754", "H 1.023 1.368 -2.452", "H 1.411 3.085 -1.083", "H 2.321 2.018 -3.035", "H 3.237 -0.590 -0.913", "H 0.696 2.885 0.661", "H 0.416 4.224 -0.672", "H -0.539 2.371 1.708", "H 0.448 1.264 1.147", "H 1.955 -0.080 -0.065", "H 2.546 0.851 -1.269"]}, "run_times": ["search by a learned potential (OrbMol-v2) plus a model of solvation (30 atoms): 602 s on 32 vCPUs (Intel Xeon).", "convergence of saddles, with the descents to their ends, by B3LYP-D4 in C-PCM water, in PySCF, 11 runs (30 atoms): 182 to 1,821 s each on 16 vCPUs (AMD EPYC, Intel Xeon).", "relaxation of the lowest candidates by B3LYP-D4 in C-PCM water, in PySCF, 8 runs (30 atoms): 143 to 3,498 s each on 16 vCPUs (AMD EPYC, Intel Xeon).", "vibrations by B3LYP-D4 in C-PCM water, in PySCF, 10 runs (30 atoms): 806 to 1,324 s each on 32 vCPUs (AMD EPYC, Intel Xeon).", "def2-TZVPD single points in PySCF, in four functionals in SMD water, and in ωB97M-V also in C-PCM and a vacuum, 14 runs (30 atoms): 652 to 1,120 s each on 8 vCPUs (AMD EPYC, Intel Xeon).", "search by a learned potential (OrbMol-v2) plus a model of solvation, 3 runs (12 to 15 atoms): 23 to 392 s each on 16 vCPUs (AMD EPYC).", "relaxation of the lowest candidates by B3LYP-D4 in C-PCM water, in PySCF (15 atoms): 36 s on 8 vCPUs (AMD EPYC).", "vibrations by B3LYP-D4 in C-PCM water, in PySCF, 2 runs (12 to 15 atoms): 107 to 199 s each on 16 vCPUs (AMD EPYC, Intel Xeon).", "relaxation of the lowest candidates by B3LYP-D4 in C-PCM water, in PySCF, 4 runs (2 to 15 atoms): 12 to 165 s each on 4 vCPUs (AMD EPYC, Intel Xeon).", "vibrations by B3LYP-D4 in C-PCM water, in PySCF, 3 runs (2 to 15 atoms): 7 to 311 s each on 4 vCPUs (AMD EPYC).", "search by a learned potential (OrbMol-v2) plus a model of solvation, 2 runs (2 to 5 atoms): 11 to 15 s each on 4 vCPUs (AMD EPYC).", "def2-TZVPD single points in PySCF, in four functionals in SMD water, and in ωB97M-V also in C-PCM and a vacuum, 5 runs (2 to 15 atoms): 11 to 213 s each on 4 vCPUs (AMD EPYC)."]}